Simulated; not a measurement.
{"formula": "Nb2NiRuSn2", "space_group": "I-42d", "property": "point defect", "of": {"defect": "Sn vacancy"}, "method": {"name": "HSE06 supercell at one k-point, with the atoms held where r²SCAN left them after a search in PBEsol, and corrected for its size", "program": "VASP 6.6.1, with our DFT code for the band gap and the permittivities, and pydefect 0.10.1 for the correction"}, "notes": ["Charges from +2 to −4 were calculated, in a supercell of 60 atoms whose images lie 11.4 Å apart. There, at one mean-value k-point, away from Γ, VASP relaxed 17 defect structures with PBEsol, and then, with r²SCAN, the best at each charge that the defect held. A relaxation stops, often at its first step in the second functional, once it is predicted to gain under 4 meV more in the first or 8 meV in the second, and that gain is counted. One that runs out of steps may have up to 50 meV left. The size correction (after Kumagai and Oba) uses a static permittivity of 35 to 36 by axis.", "Each charge's spin was chosen at a k-point that splits degenerate levels, and in PBEsol unless another came close there, so a higher one may be the true one.", "The remaining notes are on the crystal's structure and ground state.", "In an intermetallic compound, boride, carbide or silicide of a transition metal, the gap in r²SCAN can be too wide as well as too narrow."], "caution": "Some of these results are doubtful; see the notes after them.", "structure": {"cell": {"a": 6.085, "c": 12.134}, "sites": [["Nb", "8d", 0.2532, 0.25, 0.125], ["Ni", "4a", 0, 0, 0], ["Ru", "4b", 0, 0, 0.5], ["Sn", "8d", 0.7626, 0.25, 0.125]], "relaxed_in": "r²SCAN", "starting_structure": "a calculated one from the Open Quantum Materials Database"}, "values": {"host_band_gap_eV": 0.57, "stable_charges": [2, 1, 0], "transition_levels": [{"charges": "+2/+1", "above_valence_band_eV": 0.24, "below_conduction_band_eV": 0.33}, {"charges": "+1/0", "above_valence_band_eV": null, "below_conduction_band_eV": null}]}, "ground_state": {"method": "r²SCAN", "program": "our DFT code", "energy_above_hull_meV_per_atom": 0, "magnetic_order": "none"}, "notes_on_the_results": {"notes": ["VASP then ran HSE06 on five of the defect's structures and on the perfect cell, with the atoms held. Those are the states that were stable in r²SCAN or might become so, and the hybrid hasn't tested any other charge. The valence-band top is the perfect cell's highest level, moved by r²SCAN's step from its k-point to the true top, and the gap of 0.6 eV is HSE06's by our DFT code. These values leave out spin–orbit coupling, which hardly changes the ground state's gap.", "A carrier that is widely spread in r²SCAN isn't shown to be localised in the hybrid. In so small a cell its exchange with itself and the size correction then make its level too deep, so that isn't settled.", "As the Fermi level rises through the gap, the defect's charge goes from +2 to +1, then 0. (+2/+1) lies 0.24 eV above the valence-band top and 0.33 eV below the conduction-band bottom. (+1/0) isn't settled, and came out 0.38 eV above the valence-band top and 0.19 eV below the conduction-band bottom. No negative state was found to be stable in the gap (though the crossing (0/−3) lies only 0.03 eV inside the conduction band).", "Counting from the valence-band top, the study from r²SCAN's energies, in the same gap, has (+2/+1) at 0.27 eV; (+1/0) at 0.37 eV.", "At a charge of 0, with two unpaired electrons and 65% of the atoms' spin on six Nb, its 2 nearest Ni (at first 2.59 Å away) move by under 0.05 Å on average, its 2 nearest Ru (at first 2.68 Å away) move about 0.1 Å inwards, and its 6 nearest Nb (at first 2.99 to 3.10 Å away) move about 0.05 Å inwards. At a charge of +1, with one unpaired electron and 77% of the atoms' spin on seven Nb, its 2 nearest Ni (at first 2.59 Å away) move by under 0.05 Å on average, its 2 nearest Ru (at first 2.68 Å away) move about 0.15 Å inwards, and its 6 nearest Nb (at first 2.99 to 3.10 Å away) move by under 0.05 Å on average. At a charge of +2, its 2 nearest Ni (at first 2.59 Å away) move about 0.05 Å inwards, its 2 nearest Ru (at first 2.68 Å away) move about 0.15 Å inwards, and its 6 nearest Nb (at first 2.99 to 3.10 Å away) move by under 0.05 Å on average.", "This method has missed carriers that trap themselves on low-spin Co in its oxides, so it may miss one on Ni and Ru here, and a level near a band edge may in truth be deeper. That near the valence-band top, and at so high a charge, (+2/+1) may not lie in the gap at all, given the error of the correction for the cell's size."], "on_the_method": {"known_error": "This sort of defect wasn't checked systematically, but donors' levels deeper than 0.1 eV were 0.3 eV from measured ones on average, and anion vacancies' 0.5 eV."}}, "run_times": {"this_property": ["Our DFT code, r²SCAN single point (12 atoms, 75 k-points): 10 s on 4 vCPUs (AMD EPYC).", "Our DFT code, HSE06 single point with band energies (12 atoms, 75 k-points, bands at 5 k-points): 2.4 min on 16 vCPUs (AMD EPYC).", "Our DFT code, r²SCAN single point with band energies (12 atoms, 75 k-points, bands at 4 k-points): 8 s on 4 vCPUs (AMD EPYC).", "Our DFT code, r²SCAN DFPT Γ-point phonons, permittivity and Born charges with their ground state (12 atoms, 200 k-points, further k-points of its own for the field's response): 2.6 min on 16 vCPUs (AMD EPYC).", "pydefect, finite-size charge corrections, 26 runs: 1 to 2 s each on 4 vCPUs, summing to 51 s.", "Its runs, timed or not, include those on the perfect crystal, and the semilocal search for the defect's structures."]}}